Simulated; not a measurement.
{"formula": "SrGeO3", "space_group": "P-1", "property": "point defect", "of": {"defect": "interstitial O"}, "method": {"name": "HSE06 supercell at one k-point, with the atoms held where r²SCAN left them after a search in PBEsol, and corrected for its size", "program": "VASP 6.6.1, with our DFT code for the band gap and the permittivities, and pydefect 0.10.1 for the correction"}, "notes": ["Charges from +2 to −2 were calculated, in a supercell of 120 atoms whose images lie 11.7 Å apart. There, at one mean-value k-point, away from Γ, VASP relaxed 17 defect structures with PBEsol, and then, with r²SCAN, the best at each charge that the defect held. A relaxation stops, often at its first step in the second functional, once it is predicted to gain under 4 meV more in the first or 8 meV in the second, and that gain is counted. One that runs out of steps may have up to 50 meV left. The size correction (after Kumagai and Oba) uses a static permittivity of 8.2 to 10.4 by axis.", "Only its likeliest places were calculated, so a lower one may have been missed.", "The remaining notes are on the crystal's structure and ground state.", "The gap in r²SCAN is typically 20 to 30% too narrow, by our tests."], "caution": "Some of these results are doubtful; see the notes after them.", "structure": {"cell": {"a": 8.664, "b": 9.956, "c": 11.178, "alpha": 73.93, "beta": 89.95, "gamma": 77.87}, "sites": [["Sr", "2i", 0.0681, 0.1484, 0.1562], ["Sr", "2i", 0.1011, 0.1488, 0.5155], ["Sr", "2i", 0.2483, 0.4979, 0.0105], ["Sr", "2i", 0.2486, 0.5023, 0.5087], ["Sr", "2i", 0.4153, 0.8501, 0.3371], ["Sr", "2i", 0.4237, 0.8425, 0.9858], ["Ge", "2i", 0.0032, 0.4952, 0.7507], ["Ge", "2i", 0.1056, 0.7909, 0.2165], ["Ge", "2i", 0.2406, 0.2034, 0.861], ["Ge", "2i", 0.2546, 0.7949, 0.7108], ["Ge", "2i", 0.4, 0.2037, 0.359], ["Ge", "2i", 0.4972, 0.5068, 0.7487], ["O", "2i", 0.0037, 0.5866, 0.86], ["O", "2i", 0.0426, 0.4141, 0.4035], ["O", "2i", 0.0774, 0.8963, 0.635], ["O", "2i", 0.0903, 0.1094, 0.8434], ["O", "2i", 0.1234, 0.6265, 0.178], ["O", "2i", 0.1308, 0.7631, 0.3757], ["O", "2i", 0.1849, 0.3684, 0.7403], ["O", "2i", 0.2308, 0.8965, 0.1409], ["O", "2i", 0.2436, 0.76, 0.8708], ["O", "2i", 0.2507, 0.2393, 0.0035], ["O", "2i", 0.2732, 0.1024, 0.3294], ["O", "2i", 0.3148, 0.6288, 0.6745], ["O", "2i", 0.3675, 0.2398, 0.5009], ["O", "2i", 0.3836, 0.3672, 0.2382], ["O", "2i", 0.4015, 0.8937, 0.6467], ["O", "2i", 0.42, 0.0971, 0.8444], ["O", "2i", 0.4539, 0.5865, 0.3588], ["O", "2i", 0.4949, 0.4154, 0.903]], "relaxed_in": "r²SCAN", "starting_structure": "a measured one from the Crystallography Open Database"}, "values": {"stable_charges": null, "transition_levels": null}, "ground_state": {"method": "r²SCAN", "program": "our DFT code", "energy_above_hull_meV_per_atom": 0, "magnetic_order": "none"}, "notes_on_the_results": {"notes": ["VASP then ran HSE06 on five of the defect's structures and on the perfect cell, with the atoms held. Those are the states that were stable in r²SCAN or might become so, and the hybrid hasn't tested any other charge. The valence-band top is the perfect cell's highest level, moved by r²SCAN's step from its k-point to the true top, and the gap of 5.2 eV is HSE06's by our DFT code.", "Its levels in HSE06 aren't settled, since not every run finished soundly.", "Counting from the valence-band top, the study from r²SCAN's energies, in the same gap, has (+1/0) at 1.17 eV; (0/−2) at 2.64 eV.", "These further numbers aren't settled. By HSE06's own states, at +1, 0, −1 and −2, (+1/0) lies 1.21 eV above the valence-band top, and (0/−2) lies 2.45 eV below the conduction-band bottom."], "on_the_method": {"known_error": "This sort of defect wasn't checked systematically, but donors' levels deeper than 0.1 eV were 0.3 eV from measured ones on average, and anion vacancies' 0.5 eV."}}, "run_times": {"this_property": ["Our DFT code, r²SCAN single point (60 atoms, 12 k-points): 23 s on 4 vCPUs (Intel Xeon 6975P-C).", "Our DFT code, HSE06 single point with band energies (60 atoms, 8 k-points, bands at 1 k-point): 7.6 min on 32 vCPUs (Intel Xeon).", "Our DFT code, r²SCAN single point with band energies (60 atoms, 24 k-points, bands at 4 k-points): 90 s on 4 vCPUs (Intel Xeon 6975P-C).", "Our DFT code, r²SCAN DFPT Γ-point phonons, permittivity and Born charges with their ground state (60 atoms, 12 k-points, further k-points of its own for the field's response): 6.8 min on 16 vCPUs (AMD EPYC).", "pydefect, finite-size charge corrections, 19 runs: 2 to 5 s each on 4 vCPUs, summing to 46 s.", "Its runs, timed or not, include those on the perfect crystal, and the semilocal search for the defect's structures."]}}